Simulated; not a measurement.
{"material": "amorphous SiO₂/largely crystalline HfO₂ with an oxide layer of 50% P and 50% Yb, at 3.6×10¹⁴ cations/cm²", "family": "thinner and thicker dipole layers between amorphous silica and largely crystalline hafnia", "design": {"dopant": "P", "codopant": "Yb", "share": 50, "cations": 4}, "added_cations_1e14_per_cm2": {"P": 1.81, "Yb": 1.81}, "method": "Learned potentials made this structure. NEP89 quenched the two films, and PET-MAD relaxed them, and then, with every mass set to 25 u, melted the middle of the stack at 5000 K, held it at 3200 K for 4.5 ps, cooled it to 1400 K in 9 ps and then to 100 K, and relaxed it. r²SCAN in VASP at 420 eV (PAW, Γ point, dipole correction) then relaxed it for up to 12 steps, towards 0.12 eV/Å. Atoms tagged 0 stayed where the potentials put them, and those tagged 2 moved as one body. A threshold shift is the vacuum step of a blank, which is the same stack with a layer of HfO₂, less this stack's. The learned potential is poor for open 4f shells, so it melted Lu in place of Yb, and only the DFT relaxation tells the two apart. There Yb is trivalent, with its 4f electrons held in the core, so their levels are left out of the gap. In trials with P alone, at eight cations a cell, no chain of bonds joined the silica to the hafnia in 3 of 16 cells. The shift of such a cell is that of two separate faces with the oxide between them, and not of a bonded gate stack. Our DFT code has no PAW file of Eu, Gd or Yb with 4f in the core, so VASP calculated these cells. The undoped ones are our DFT code's. The blank's layer has as many cations as this one. What HSE06 adds to the blank is taken from a blank with eight. No cell was tested for whether bonds still join the silica to the hafnia.", "check_against_measurements": "At this dose the method failed its check. With La, Al and Y, mean shifts from the blank were 0.165 V off, where predicting no shift gives 0.166, though the three came out in the measured order. From the stack with no layer, which wasn't the check's zero, they were 0.05 V off. The measured values were interpolated or scaled from other doses, and the other elements and quantities are unchecked at this one. No measured shift was compared for P. No measured shift was compared for Yb.", "limits": "There is no silicon channel, gate metal or fixed charge, and the layer was put at the interface by hand. The potentials have no explicit long-range electrostatics. PET-MAD's energies favour large dipoles more than r²SCAN's do, so it probably exaggerates differences between layers. The slab's free faces can set its gap. The melt's height is fixed by an assumed volume for each oxide, which the added thickness mostly repeats.", "note": "This is one small glass. Its step scatters from glass to glass by 0.6 to 1.2 V, depending on the layer, so only the mean of many is a prediction. A state's shares are of its weight inside VASP's PAW spheres, and another division would give other shares.", "zero_of_the_shifts": "The blank only adds HfO₂ to HfO₂, which should shift nothing, yet its vacuum step lies 0.21 ± 0.05 V from that of the stack with no layer, for an unknown cause. So the zero of these shifts is unsure by about that much, and those from the blank were mostly more negative than the measured ones. This layer's mean shift is negative from the blank and positive from the stack with no layer, so the calculation doesn't show which way it moves a threshold.", "threshold_shift_of_all_cells_V": {"mean": -0.205, "standard_error": 0.078, "cells": 126, "mean_from_the_stack_with_no_layer": 0.014}, "r2SCAN": {"vacuum_step_hafnia_less_silica_eV": -0.972, "slab_gap_eV": 3.954, "highest_filled_state_shares": {"O": 0.87, "Si": 0.0, "Hf": 0.06, "P": 0.0, "Yb": 0.07}, "lowest_empty_state_shares": {"O": 0.14, "Si": 0.0, "Hf": 0.83, "P": 0.0, "Yb": 0.03}, "threshold_shift_V": -0.491, "largest_force_left_eV_per_angstrom": 0.115, "dopants": {"P": {"effective_coordination_number": 3.98, "oxygen_bond_angstrom": 1.526, "share_of_its_oxygens_on_Si": 0.38, "share_of_its_oxygens_on_Hf": 0.5}, "Yb": {"effective_coordination_number": 4.96, "oxygen_bond_angstrom": 2.186, "share_of_its_oxygens_on_Si": 0.2, "share_of_its_oxygens_on_Hf": 0.7}}, "Si_O_Si_bridges": 44, "oxygens_on_one_Si": 8, "O_O_bonds": 0}, "structure_from_the_learned_potentials": {"cell_angstrom": [10.5, 10.5, 28.0], "elements": "O Si O Si O O Si Si O Si O Si O O O O Si O O O O Si Si O O O Si O O O O O Si O O O O Si O O O O Si O O Si Si Si O O O Si O O Si O O O O O O Si Si O O O O O Si Si Si Si O O O O O Hf O Hf O Hf O O O O Hf O O O Hf O O O Hf Hf O O O O O Hf O O O Hf O O O O O Hf Hf Hf Hf Hf Hf O O Hf O O O O Hf Hf O Hf O O Hf O Hf O O O O Hf Hf Hf O O O O P Yb O O O O O O P O Yb O", "tags": "110001111000001110101000011001101010100010010100000011001001111111111100121211121111221212211211111221221222122112122122212212122222111122121211111111111111", "positions_angstrom": [[0.457, 9.128, 14.389], [6.202, 2.09, 13.353], [5.775, 4.204, 5.695], [0.482, 7.724, 6.338], [7.397, 4.171, 7.705], [2.902, 3.58, 10.047], [5.805, 0.798, 10.5], [3.985, 7.232, 11.73], [5.442, 2.856, 14.55], [7.151, 4.893, 6.258], [1.87, 5.605, 8.574], [2.647, 4.184, 8.584], [4.549, 8.046, 6.596], [10.038, 4.964, 7.57], [6.626, 2.336, 9.845], [6.796, 5.192, 10.393], [6.358, 6.648, 9.988], [0.224, 9.252, 5.794], [7.64, 7.65, 9.812], [6.677, 8.81, 7.709], [5.626, 1.128, 12.079], [1.114, 0.074, 6.246], [10.056, 5.0, 5.938], [2.691, 8.866, 8.499], [0.391, 0.531, 7.615], [3.452, 5.788, 11.226], [1.337, 3.151, 12.828], [0.072, 7.45, 7.914], [1.223, 1.496, 5.465], [10.183, 5.815, 10.081], [0.443, 4.294, 12.11], [8.544, 4.627, 5.434], [3.112, 9.654, 9.89], [0.797, 4.043, 5.458], [0.983, 1.792, 12.019], [3.434, 2.932, 5.749], [6.925, 10.229, 10.044], [5.918, 7.465, 7.227], [4.088, 4.281, 7.848], [10.306, 6.548, 5.456], [3.881, 7.243, 13.352], [8.363, 1.619, 7.8], [0.286, 5.98, 8.594], [8.632, 3.755, 10.767], [2.669, 10.062, 6.3], [8.602, 6.838, 13.636], [9.507, 0.617, 8.422], [7.537, 9.067, 9.055], [5.611, 6.534, 8.519], [2.092, 7.518, 6.286], [8.942, 9.605, 8.527], [4.738, 3.371, 6.652], [7.246, 3.051, 12.596], [9.934, 1.055, 9.944], [7.131, 2.637, 8.189], [1.788, 3.089, 7.712], [8.889, 5.748, 12.481], [5.706, 2.26, 7.422], [6.842, 6.506, 6.29], [7.078, 6.819, 14.084], [4.423, 0.2, 9.867], [6.943, 3.726, 11.107], [3.682, 4.178, 11.352], [5.218, 3.72, 11.439], [2.901, 3.558, 12.616], [3.274, 8.532, 11.044], [5.507, 7.346, 11.17], [1.869, 0.105, 10.218], [0.587, 0.644, 11.01], [9.654, 4.885, 11.334], [1.808, 2.898, 6.074], [3.081, 8.616, 6.934], [3.526, 3.093, 16.674], [1.964, 9.006, 22.562], [8.873, 2.651, 18.847], [5.464, 9.004, 22.558], [3.399, 8.358, 15.864], [0.195, 6.369, 18.353], [7.254, 5.131, 16.901], [3.715, 2.606, 22.124], [1.923, 0.135, 18.899], [3.471, 1.806, 18.37], [5.734, 9.388, 15.054], [2.109, 5.333, 15.36], [3.717, 4.076, 20.733], [7.216, 4.075, 20.742], [5.498, 3.668, 16.452], [1.973, 6.563, 22.506], [3.578, 0.344, 16.928], [0.214, 4.079, 20.746], [7.214, 2.602, 22.129], [3.602, 8.386, 18.354], [6.05, 7.732, 17.278], [8.964, 6.562, 22.514], [3.861, 6.409, 18.214], [0.043, 1.299, 18.334], [5.567, 0.006, 18.89], [6.733, 0.231, 16.688], [0.098, 4.954, 17.011], [1.968, 3.754, 22.554], [7.218, 1.35, 20.542], [5.081, 9.475, 17.241], [3.722, 6.604, 20.548], [0.207, 1.353, 20.548], [1.01, 7.664, 16.947], [5.467, 5.193, 21.03], [0.212, 9.324, 20.748], [7.217, 6.602, 20.551], [5.499, 5.571, 18.962], [3.713, 9.324, 20.741], [8.962, 3.753, 22.562], [8.883, 3.833, 17.29], [1.574, 3.652, 16.177], [3.716, 7.855, 22.135], [2.139, 9.394, 17.247], [0.214, 7.858, 22.142], [8.964, 5.194, 21.038], [2.08, 5.664, 18.802], [5.466, 1.31, 22.494], [7.214, 7.854, 22.138], [3.713, 1.349, 20.542], [0.289, 10.188, 16.927], [7.216, 9.322, 20.744], [5.466, 6.56, 22.508], [9.742, 8.561, 16.151], [0.213, 2.606, 22.132], [5.39, 2.618, 18.304], [5.465, 10.438, 21.025], [0.216, 6.605, 20.556], [8.962, 9.005, 22.566], [1.963, 10.441, 21.031], [5.462, 3.752, 22.555], [7.27, 6.501, 18.328], [1.009, 7.595, 12.599], [7.342, 2.64, 16.714], [8.955, 5.339, 18.923], [1.962, 1.314, 22.499], [8.963, 10.442, 21.032], [7.205, 1.427, 18.426], [1.967, 5.195, 21.032], [1.683, 2.654, 18.31], [8.96, 1.311, 22.505], [10.249, 2.447, 16.668], [4.632, 5.588, 16.446], [0.053, 8.714, 12.933], [1.986, 7.176, 14.582], [7.056, 0.895, 14.18], [9.062, 8.279, 12.873], [8.842, 0.158, 18.858], [8.272, 9.541, 15.208], [8.997, 7.637, 17.792], [9.596, 6.895, 14.944], [6.968, 10.286, 15.216], [1.127, 2.912, 14.39], [5.283, 7.147, 15.022], [0.056, 9.909, 11.963]]}, "structure_after_r2SCAN": {"cell_angstrom": [10.5, 10.5, 28.0], "elements": "O Si O Si O O Si Si O Si O Si O O O O Si O O O O Si Si O O O Si O O O O O Si O O O O Si O O O O Si O O Si Si Si O O O Si O O Si O O O O O O Si Si O O O O O Si Si Si Si O O O O O Hf O Hf O Hf O O O O Hf O O O Hf O O O Hf Hf O O O O O Hf O O O Hf O O O O O Hf Hf Hf Hf Hf Hf O O Hf O O O O Hf Hf O Hf O O Hf O Hf O O O O Hf Hf Hf O O O O P Yb O O O O O O P O Yb O", "tags": "110001111000001110101000011001101010100010010100000011001001111111111100121211121111221212211211111221221222122112122122212212122222111122121211111111111111", "positions_angstrom": [[0.307, 9.068, 14.157], [6.082, 2.106, 13.206], [5.775, 4.204, 5.695], [0.482, 7.724, 6.338], [7.397, 4.171, 7.705], [2.888, 3.525, 10.021], [5.76, 0.807, 10.405], [3.919, 7.233, 11.6], [5.263, 2.867, 14.351], [7.151, 4.893, 6.258], [1.87, 5.605, 8.574], [2.647, 4.184, 8.584], [4.549, 8.046, 6.596], [10.038, 4.964, 7.57], [6.57, 2.334, 9.805], [6.771, 5.218, 10.408], [6.348, 6.667, 9.983], [0.224, 9.252, 5.794], [7.639, 7.654, 9.813], [6.677, 8.81, 7.709], [5.487, 1.151, 11.956], [1.114, 0.074, 6.246], [10.056, 5.0, 5.938], [2.691, 8.866, 8.499], [0.391, 0.531, 7.615], [3.445, 5.791, 11.029], [1.319, 3.117, 12.74], [0.072, 7.45, 7.914], [1.223, 1.496, 5.465], [10.144, 5.802, 10.051], [0.38, 4.179, 11.968], [8.544, 4.627, 5.434], [3.092, 9.686, 9.845], [0.797, 4.043, 5.458], [1.05, 1.705, 12.001], [3.434, 2.932, 5.749], [6.905, 10.242, 10.01], [5.918, 7.465, 7.227], [4.088, 4.281, 7.848], [10.306, 6.548, 5.456], [3.74, 7.149, 13.202], [8.363, 1.619, 7.8], [0.286, 5.98, 8.594], [8.568, 3.706, 10.617], [2.669, 10.062, 6.3], [8.474, 6.798, 13.424], [9.507, 0.617, 8.422], [7.537, 9.067, 9.055], [5.611, 6.534, 8.519], [2.092, 7.518, 6.286], [8.942, 9.605, 8.527], [4.738, 3.371, 6.652], [7.216, 3.017, 12.511], [9.92, 1.115, 9.918], [7.131, 2.637, 8.189], [1.788, 3.089, 7.712], [8.817, 5.624, 12.384], [5.706, 2.26, 7.422], [6.842, 6.506, 6.29], [6.934, 6.791, 13.802], [4.405, 0.196, 9.744], [6.901, 3.726, 11.05], [3.655, 4.192, 11.294], [5.186, 3.736, 11.408], [2.852, 3.642, 12.574], [3.227, 8.577, 11.009], [5.461, 7.398, 11.116], [1.851, 0.139, 10.128], [0.575, 0.637, 10.943], [9.599, 4.807, 11.228], [1.808, 2.898, 6.074], [3.081, 8.616, 6.934], [3.331, 3.139, 16.474], [1.702, 8.971, 22.194], [8.63, 2.607, 18.527], [5.202, 8.969, 22.19], [3.217, 8.39, 15.572], [-0.072, 6.346, 18.028], [7.013, 5.114, 16.574], [3.453, 2.572, 21.756], [1.682, 0.083, 18.563], [3.284, 1.774, 18.056], [5.538, 9.378, 14.709], [1.93, 5.364, 15.272], [3.455, 4.041, 20.365], [6.954, 4.04, 20.374], [5.288, 3.69, 16.224], [1.711, 6.528, 22.138], [3.353, 0.349, 16.603], [-0.048, 4.044, 20.377], [6.952, 2.567, 21.76], [3.386, 8.347, 18.007], [5.872, 7.752, 16.941], [8.702, 6.527, 22.145], [3.578, 6.374, 17.882], [-0.198, 1.273, 18.003], [5.275, 0.006, 18.54], [6.541, 0.151, 16.403], [-0.191, 4.941, 16.702], [1.706, 3.72, 22.186], [6.956, 1.315, 20.174], [4.831, 9.45, 16.89], [3.46, 6.569, 20.18], [-0.055, 1.318, 20.179], [0.796, 7.676, 16.706], [5.205, 5.158, 20.662], [-0.05, 9.29, 20.38], [6.955, 6.568, 20.183], [5.24, 5.55, 18.605], [3.451, 9.289, 20.373], [8.7, 3.718, 22.194], [8.632, 3.793, 16.982], [1.366, 3.671, 16.04], [3.454, 7.82, 21.766], [1.92, 9.406, 16.92], [-0.048, 7.823, 21.773], [8.702, 5.159, 20.67], [1.809, 5.603, 18.455], [5.204, 1.275, 22.126], [6.952, 7.82, 21.77], [3.451, 1.314, 20.174], [0.075, 10.195, 16.592], [6.954, 9.287, 20.376], [5.204, 6.525, 22.139], [9.54, 8.564, 15.901], [-0.049, 2.571, 21.764], [5.191, 2.597, 18.027], [5.203, 10.403, 20.657], [-0.046, 6.57, 20.188], [8.7, 8.97, 22.198], [1.701, 10.406, 20.663], [5.2, 3.717, 22.186], [7.022, 6.48, 17.998], [0.901, 7.535, 12.379], [7.103, 2.606, 16.416], [8.683, 5.31, 18.584], [1.7, 1.279, 22.13], [8.701, 10.407, 20.664], [6.965, 1.389, 18.093], [1.705, 5.16, 20.664], [1.46, 2.592, 18.016], [8.698, 1.276, 22.137], [10.016, 2.438, 16.383], [4.43, 5.603, 16.149], [-0.063, 8.645, 12.704], [1.834, 7.151, 14.377], [6.932, 0.896, 13.99], [8.956, 8.2, 12.602], [8.603, 0.113, 18.503], [8.062, 9.447, 14.902], [8.758, 7.604, 17.486], [9.442, 6.888, 14.733], [6.787, 10.23, 14.936], [1.057, 2.888, 14.285], [5.183, 7.116, 14.795], [-0.025, 9.852, 11.767]]}, "run_times": ["melt and quench of 2 cells with the learned potential PET-MAD, 64 runs (156 atoms): 1,892 to 5,159 s each on 4 vCPUs (AMD EPYC, Intel Xeon).", "r²SCAN relaxation in VASP, 128 runs (156 atoms): 728 to 9,802 s each on 16 vCPUs (AMD EPYC, Intel Xeon).", "HSE06 single point in VASP, 4 runs (156 atoms): 1,035 to 1,265 s each on 16 vCPUs (AMD EPYC, Intel Xeon)."]}